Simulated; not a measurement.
{"title": "First ligand exchange, on hydroxylated α-Al₂O₃(0001), with 15.3 bridging OH per nm²: Ta(OEt)₅ monomer binds at O–H and loses OEt as EtOH", "sort": "first ligand exchange", "process": "Steps of this sort occur in a precursor's half-cycle of atomic layer deposition. These molecules and this surface are one of many combinations that were calculated for comparison, and need not be a working process.", "equation": "O–H* + Ta(OEt)₅ → O–Ta(OEt)₄* + EtOH", "notation": "A star marks what is bound to the surface. OEt is ethoxo. Ta(OEt)₅ arrives as a monomer. Such compounds can form dimers or chains, and the energies leave out what it takes to part those.", "surface": "hydroxylated α-Al₂O₃(0001), with 15.3 bridging OH per nm²", "molecules": ["Ta(OEt)₅, pentaethoxotantalum", "EtOH, ethanol"], "series": [{"series": "on several surfaces: Ta(OEt)₅ monomer binds at X–H and loses OEt as EtOH", "what_changes": "the surface", "here": "hydroxylated α-Al₂O₃(0001), with 15.3 bridging OH per nm²"}, {"series": "on hydroxylated α-Al₂O₃(0001), with 15.3 bridging OH per nm²: M(OEt)₅ binds at O–H and loses OEt as EtOH", "what_changes": "the central atom M", "here": "Ta (monomer)"}, {"series": "on hydroxylated α-Al₂O₃(0001), with 15.3 bridging OH per nm²: TaL₅ binds at O–H and loses L as HL", "what_changes": "the ligand L", "here": "OEt (monomer)"}], "method": {"slab": "The slab was cut from the bulk crystal, with 4 Al–O₃–Al layers, of which the lowest is held. Each outer Al was replaced by three H. Its back is bare and relaxed. The cell has r²SCAN+rVV10's own lattice constants. For this record DFT relaxed all but the 35 held atoms of the slab's 154 (Al₄₉H₂₁O₈₄), in a periodic cell of 12.58 by 12.58 Å at 120° (1.37 nm²) that is 27.5 Å high. Any DFT that went into making the slab beforehand, as for its lattice constants, was done in our DFT code, another plane-wave PAW code.", "dft": "Plane-wave PAW DFT in VASP 6.6.1, with a cutoff of 500 eV, the Γ point alone, Gaussian smearing of 0.01 eV and a dipole correction. Each gas is one molecule in a box, at the same cutoff. The PAW datasets are VASP's Al, C_GW_new, H_GW, O_GW_new and Ta_sv_GW, whose projectors are applied in real space on slabs. Structures were converged on r²SCAN+rVV10's own forces, to 0.03 eV/Å unless a doubt says otherwise, by our optimiser, in which a learned potential only chooses the next point. Each energy is then a single point from a fresh start, with its total moment held at a whole number. Where a closed shell on a slab had orbitals that polarise easily, or a narrow gap, a start with opposed moments was tried too, and a triplet if that won, if the gap was narrow or, in r²SCAN+rVV10, if one atom had filled and empty levels close together. A molecule with a small gap was tried at other total moments. Other methods began from r²SCAN+rVV10's moments, and on a slab kept an open shell's total. The lowest state is given, and that search can miss a lower one. The values in HSE06-D3(BJ), rev-vdW-DF2 and RPBE are such single points on r²SCAN+rVV10's structures, and not those methods' own minima or saddles. RPBE has no dispersion term, so can put a state that dispersion binds, as it does a large adsorbed molecule, far too high. Short launches in RPBE start each run, seed its spins, and print the charges of r²SCAN+rVV10's orbitals, which they then hold still. Their energies and forces, of which VASP can warn, aren't used.", "search": "Paths were searched with the potential PET-MAD (PET-MAD-S 1.6, learned from r²SCAN without spin), with D3(BJ) added. From 28 choices of reacting atoms it relaxed 260 poses with the bonds half made, tried to climb from 35 of them to saddles, and drove the bonds from 20 other starts, and found 29 paths, repeats included. The choices were of these sorts: at an OH bonded to two Al, with that group's own hydrogen; at an OH bonded to two Al, with the proton of a neighbour, an OH bonded to two Al; at an OH bonded to two Al, with that group's own hydrogen, from a start that also touches an OH bonded to two Al. A second learned potential made 192 further searches for saddles and relaxed 200 poses of the adsorbed gas. 3 of the lowest paths were then tried in DFT. The record gives one that runs downhill from the gas if there is one, and otherwise the lowest, preferring those without side reactions. Each saddle has a negative curvature in DFT, and was followed down on both sides. A lower path, or another reaction altogether, may exist. Any barrier between the gas and the path's start wasn't searched for in DFT.", "zero_point_terms": "They are harmonic, from the vibrations of 17 atoms at and around the reacting bonds, with all the others held. Each is for r²SCAN+rVV10's own states, and needn't suit a method whose value is between others. None is given for a value whose free molecule isn't wholly among those atoms. DFT's are from central differences of 0.03 Å, which soften the turning of an X–H, so that a free H₂'s or HF's reads up to about 200i cm⁻¹. "}, "known_errors": ["This sort of step missed our check against measurements. Against 4 measured apparent activation energies, of silanes with silica's OH and of water with Al–CH₃, with zero-point terms added, r²SCAN+rVV10 was off by 0.27 eV on average (31% of their mean size), and too low in 2. On the same structures the error was 0.26 eV (30%) in HSE06-D3(BJ), 0.28 eV (33%) in rev-vdW-DF2, 0.48 eV (56%) in RPBE. Of 5 differences over 0.3 eV between those cases, r²SCAN+rVV10 had the right sign in 3, and was off by 0.45 eV (55%) on average. One reference was measured in supercritical CO₂, and one is our slope through two measured rates. No barrier of a metal precursor, or on a nitride, was checked. As a rough test of energies, one molecule's ligand exchanges in r²SCAN+rVV10 released this share of a whole cycle's measured heat, which includes the film's condensation: 72% for Al₂O₃. These checks, and any counts of repeated searches, are from calculations in our DFT code, another code. On our DFT code's structures for 81 cases, VASP's barriers and energies differed from that code's by a mean 0.016 eV in r²SCAN+rVV10 (1.4% of their mean size), by 0.009 eV or less in HSE06-D3(BJ) and RPBE (under 1%), and by 0.031 eV in rev-vdW-DF2 (3%). In the 38 quickest of 64 cases that were repeated whole, r²SCAN+rVV10's values differed by a median 0.013 eV (1%). But three of those searches ended with another path or site, and had values up to fourfold, or 1.5 eV, apart.", "In 97 random steps of this kind, searched with one potential, a second search with twice the tries found a path more than 0.1 eV lower, or one with no barrier, in 16, where barriers averaged 0.9 eV. Three slower ones hadn't ended, and neither search can find a mechanism that wasn't among its routes.", "In our DFT code, a finer k-mesh moved barriers and reaction energies by under 0.01 eV on average (under 1%), and by 0.17 eV at most.", "Energies are electronic ones, extrapolated to no smearing, with no zero-point, thermal or entropy terms and no spin–orbit coupling. They hold for this slab and coverage, and the slab's size wasn't varied for this case."], "doubts": ["Some of these results are doubtful; see the notes after them."], "reacting_bonds": {"site_and_mechanism": "at an OH bonded to two Al, with the proton of a neighbour, an OH bonded to two Al", "bonds_to_form": ["H144–O158", "Ta155–O128"], "bonds_to_break": ["O124–H144"], "pairs_that_the_search_drew_together": ["H151–O124"], "bonds_free_to_break_or_stay": ["Ta155–O158", "O128–H151"]}, "outcome": "One saddle was found on the path. The path's largest rise is from the adsorbed complex to the products apart.", "values": [{"quantity": "barrier", "definition": "The energy of the saddle less that of the adsorbed complex. The path itself starts 0.16 eV above the latter, and no barrier between those two was calculated.", "eV": {"r²SCAN+rVV10": 0.59, "HSE06-D3(BJ)": 0.6, "rev-vdW-DF2": 0.48, "RPBE": 0.6}, "agreement": "The slab's 3 methods with dispersion span 0.12 eV, or 20% of r²SCAN+rVV10's value.", "zero_point_term_to_add_eV": {"r²SCAN+rVV10": -0.12}}, {"quantity": "saddle's energy from the gas", "definition": "The energy of the saddle less that of the reactants apart. It's negative where the saddle lies below the gas's level.", "eV": {"r²SCAN+rVV10": -1.53, "HSE06-D3(BJ)": -1.6, "rev-vdW-DF2": -1.42, "RPBE": 1.19}, "agreement": "The slab's 3 methods with dispersion agree on the sign, and span 0.18 eV, or 12% of r²SCAN+rVV10's value. RPBE, without dispersion, has the opposite sign to r²SCAN+rVV10."}, {"quantity": "reverse barrier", "definition": "The energy of the saddle less that of the path's end.", "eV": {"r²SCAN+rVV10": 0.58, "HSE06-D3(BJ)": 0.62, "rev-vdW-DF2": 0.52, "RPBE": 0.57}, "agreement": "The slab's 3 methods with dispersion span 0.10 eV, or 17% of r²SCAN+rVV10's value.", "zero_point_term_to_add_eV": {"r²SCAN+rVV10": -0.14}}, {"quantity": "largest rise", "definition": "Each method's own largest rise from one state to a later one, between the reactants and the products, among the states that it calculated. In r²SCAN+rVV10 it's from the adsorbed complex to the products apart.", "eV": {"r²SCAN+rVV10": 1.64, "HSE06-D3(BJ)": 1.48, "rev-vdW-DF2": 1.52, "RPBE": 1.19}, "agreement": "The slab's 3 methods with dispersion span 0.16 eV, or 10% of r²SCAN+rVV10's value."}, {"quantity": "adsorption energy", "definition": "The energy of the adsorbed complex less that of the reactants apart. It's negative where the gas binds, before it reacts. Only places near the reacting sites were searched.", "eV": {"r²SCAN+rVV10": -2.12, "HSE06-D3(BJ)": -2.21, "rev-vdW-DF2": -1.9, "RPBE": 0.59}, "agreement": "The slab's 3 methods with dispersion agree on the sign, and span 0.31 eV, or 15% of r²SCAN+rVV10's value. RPBE, without dispersion, has the opposite sign to r²SCAN+rVV10."}, {"quantity": "reaction energy", "definition": "The energy of the products apart less that of the reactants apart. It's negative where the step releases energy. The surface after was relaxed from this path's end, and may not be in its lowest form.", "eV": {"r²SCAN+rVV10": -0.48, "HSE06-D3(BJ)": -0.74, "rev-vdW-DF2": -0.42, "RPBE": 0.91}, "agreement": "The slab's 3 methods with dispersion agree on the sign, and span 0.32 eV, or 67% of r²SCAN+rVV10's value. RPBE, without dispersion, has the opposite sign to r²SCAN+rVV10."}, {"quantity": "reaction energy to the lowest product found", "definition": "The same equation's energy, to the lowest product of a separate search over sites and conformers, which a learned potential proposed and DFT relaxed. No path to that product was calculated. This case's series take this value. Its route or site, before it relaxed: at an OH bonded to two Al, with that group's own hydrogen, from a start that also touches an OH bonded to two Al. In it O114 is bonded to H135, Al110, Al100 and Ta155; O121 is bonded to Al107, Al100 and Ta155; Ta155 is bonded to O182, O121, O174, O190, O158, O128 and O114.", "eV": {"r²SCAN+rVV10": -1.34, "HSE06-D3(BJ)": -1.52, "rev-vdW-DF2": -1.14, "RPBE": 0.7}, "agreement": "The slab's 3 methods with dispersion agree on the sign, and span 0.38 eV, or 28% of r²SCAN+rVV10's value. RPBE, without dispersion, has the opposite sign to r²SCAN+rVV10."}, {"quantity": "reaction energy before anything leaves", "definition": "The energy of the path's end less that of the reactants apart.", "eV": {"r²SCAN+rVV10": -2.12, "HSE06-D3(BJ)": -2.22, "rev-vdW-DF2": -1.93, "RPBE": 0.63}, "agreement": "The slab's 3 methods with dispersion agree on the sign, and span 0.29 eV, or 14% of r²SCAN+rVV10's value. RPBE, without dispersion, has the opposite sign to r²SCAN+rVV10."}, {"quantity": "desorption energy of what leaves", "definition": "The energy of the products apart less that of the path's end. It includes the surface's relaxation afterwards, and no barrier to it was searched for.", "eV": {"r²SCAN+rVV10": 1.64, "HSE06-D3(BJ)": 1.48, "rev-vdW-DF2": 1.52, "RPBE": 0.28}, "agreement": "The slab's 3 methods with dispersion agree on the sign, and span 0.16 eV, or 10% of r²SCAN+rVV10's value. RPBE, without dispersion, has the same sign as r²SCAN+rVV10."}], "rate_constants": {"about": "log₁₀ of rates in s⁻¹ over one saddle at one site, by harmonic transition-state theory. Each takes its method's energies, and r²SCAN+rVV10's quantum vibrations of the atoms that the zero-point terms cover, with those under 50 cm⁻¹ raised to that. The spread is that of the methods with dispersion. It isn't the whole error, since tunnelling, other paths, anharmonic motion and the other atoms' entropy are left out. None is given where a barrier is too low for the theory, or from a molecule that the method binds by under 3kT. They haven't been checked against measurements, and aren't rates of growth or etching.", "tables": [{"of": "From the adsorbed complex over the saddle. The molecule can desorb instead, so this doesn't rank gases by how readily they react. The products lie above this saddle, so the whole step can be far slower.", "rates": [{"celsius": 100, "log10_per_second": {"r²SCAN+rVV10": 6.4, "HSE06-D3(BJ)": 6.1, "rev-vdW-DF2": 7.8, "RPBE": null}, "spread_in_decades": 1.7}, {"celsius": 200, "log10_per_second": {"r²SCAN+rVV10": 7.7, "HSE06-D3(BJ)": 7.5, "rev-vdW-DF2": 8.8, "RPBE": null}, "spread_in_decades": 1.3}, {"celsius": 300, "log10_per_second": {"r²SCAN+rVV10": 8.6, "HSE06-D3(BJ)": 8.4, "rev-vdW-DF2": 9.5, "RPBE": null}, "spread_in_decades": 1.1}, {"celsius": 400, "log10_per_second": {"r²SCAN+rVV10": 9.2, "HSE06-D3(BJ)": 9.1, "rev-vdW-DF2": 10.0, "RPBE": null}, "spread_in_decades": 0.9}]}, {"of": "Backwards from the path's end over the saddle. The molecule can desorb instead, so this doesn't rank gases by how readily they react.", "rates": [{"celsius": 100, "log10_per_second": {"r²SCAN+rVV10": 6.9, "HSE06-D3(BJ)": 6.4, "rev-vdW-DF2": 7.8, "RPBE": 7.1}, "spread_in_decades": 1.4}, {"celsius": 200, "log10_per_second": {"r²SCAN+rVV10": 8.3, "HSE06-D3(BJ)": 7.8, "rev-vdW-DF2": 8.9, "RPBE": 8.4}, "spread_in_decades": 1.1}, {"celsius": 300, "log10_per_second": {"r²SCAN+rVV10": 9.1, "HSE06-D3(BJ)": 8.8, "rev-vdW-DF2": 9.7, "RPBE": 9.3}, "spread_in_decades": 0.9}, {"celsius": 400, "log10_per_second": {"r²SCAN+rVV10": 9.8, "HSE06-D3(BJ)": 9.5, "rev-vdW-DF2": 10.3, "RPBE": 9.9}, "spread_in_decades": 0.8}]}]}, "notes": ["HSE06-D3(BJ)'s exact exchange is on VASP's coarser grid (PRECFOCK = Fast). "], "states": {"about": "All of these are r²SCAN+rVV10's, unless a key names another method. An atom's number is its place in the cell, and a bonded neighbour is any atom within about 1.3 times the sum of the covalent radii, which at a saddle can be a mere contact. Energies count from the surface before the step, with any arriving gas far away. An imaginary wavenumber is from DFT's curvature along a direction that the optimiser's model gave, so its size is roughly a lower limit. Stiff vibrations are the harmonic ones above 1300 cm⁻¹, of the atoms around the reacting bonds alone. A slab's gap and edges are those of the whole thin slab at its k-points, surface states and underside included, so they aren't the material's own. Where a molecule has no bound empty level, its LUMO is a state of its box. The dipole is the whole cell's, and is positive where its positive end is on top. Bader's charges are from VASP's smooth valence density, in basins that critic2 found, and in tests lay up to 0.23 e from those of our DFT code (about 6% of Si's, and 10% of H's). ", "in_order": [{"state": "the surface before the step", "is": "a minimum", "lengths_Å": {"O124–H144": 0.96, "H151–O124": 2.08, "O128–H151": 0.97}, "stiff_vibrations_per_cm": [3584, 3868], "bonded_neighbours_Å": {"O124": "H144 0.96, Al110 1.82, Al103 1.93", "O128": "H151 0.97, Al109 1.82, Al100 1.92", "H144": "O124 0.96", "H151": "O128 0.97"}, "bader_charges_e": {"O124": -1.47, "O128": -1.52, "H144": 0.64, "H151": 0.68}, "gap_eV": {"r²SCAN+rVV10": 4.96, "HSE06-D3(BJ)": 5.6}, "band_edges_from_the_vacuum_eV": {"r²SCAN+rVV10": {"highest_filled": -5.57, "lowest_empty": -0.6}, "HSE06-D3(BJ)": {"highest_filled": -6.36, "lowest_empty": -0.76}}, "dipole_e_Å": 0.85}, {"state": "the arriving gas", "is": "a molecule of TaC₁₀H₂₅O₅", "lengths_Å": {"Ta155–O158": 1.92}, "stiff_vibrations_per_cm": [1374, 1492, 2991, 3031], "bonded_neighbours_Å": {"Ta155": "O182 1.90, O190 1.91, O158 1.92, O174 1.92, O166 1.93", "O158": "C157 1.42, Ta155 1.92"}, "bader_charges_e": {"Ta155": 2.88, "O158": -1.17}, "homo_lumo_gap_eV": {"r²SCAN+rVV10": 5.36, "HSE06-D3(BJ)": 6.48}}, {"state": "the adsorbed complex", "is": "a minimum off the path, the lowest that was found with the gas whole, which may lie at another site", "energy_eV": -2.12, "lengths_Å": {"Ta155–O158": 1.98, "Ta155–O128": 2.19, "Ta155–H151": 2.63}, "stiff_vibrations_per_cm": [1376, 1481, 2955, 2989, 3295, 3815], "bonded_neighbours_Å": {"O128": "H151 0.99, Al109 1.91, Al100 2.33, Ta155 2.19", "H151": "O128 0.99", "Ta155": "O174 1.91, O190 1.95, O166 1.96, O182 1.97, O158 1.98, O128 2.19", "O158": "C157 1.42, Ta155 1.98"}, "bader_charges_e": {"O128": -1.46, "H151": 0.68, "Ta155": 2.97, "O158": -1.2, "sum over the atoms from the gas": -0.04}, "gap_eV": {"r²SCAN+rVV10": 4.12, "HSE06-D3(BJ)": 5.21}, "dipole_e_Å": 0.93, "other_bonds_since_the_reactants": "Al100–O128 parted"}, {"state": "the path's start", "is": "a minimum", "energy_eV": -1.96, "lengths_Å": {"H144–O158": 1.85, "Ta155–O128": 2.17, "O124–H144": 0.97, "H151–O124": 2.08, "Ta155–O158": 1.99, "O128–H151": 0.99}, "other_bonds_since_the_reactants": "Al100–O128 parted"}, {"state": "the saddle", "is": "a saddle", "energy_eV": -1.53, "lengths_Å": {"H144–O158": 1.67, "Ta155–O128": 2.07, "O124–H144": 0.99, "H151–O124": 1.23, "Ta155–O158": 2.02, "O128–H151": 1.3}, "angles_deg": {"O124–H144–O158": 146, "Ta155–O158–H144": 109, "O158–Ta155–O128": 92, "H151–O128–Ta155": 102}, "imaginary_wavenumber_per_cm": 1084, "stiff_vibrations_per_cm": [1322, 1372, 1481, 1689, 2948, 2987, 3223], "bonded_neighbours_Å": {"O124": "H144 0.99, H151 1.23, Al110 1.87, Al103 2.09", "O128": "Al109 1.95, Al100 2.31, Ta155 2.07", "H144": "O124 0.99", "H151": "O124 1.23", "Ta155": "O174 1.91, O182 1.96, O190 1.97, O166 2.00, O158 2.02, O128 2.07", "O158": "C157 1.41, Ta155 2.02"}, "bader_charges_e": {"O124": -1.46, "O128": -1.42, "H144": 0.69, "H151": 0.64, "Ta155": 2.98, "O158": -1.21}, "gap_eV": {"r²SCAN+rVV10": 4.47, "HSE06-D3(BJ)": 5.58}, "dipole_e_Å": 0.92}, {"state": "the path's end", "is": "a minimum", "energy_eV": -2.12, "lengths_Å": {"H144–O158": 1.04, "Ta155–O128": 1.91, "O124–H144": 1.45, "H151–O124": 0.98, "Ta155–O158": 2.2, "O128–H151": 2.35}, "stiff_vibrations_per_cm": [1375, 1483, 1614, 2365, 3006, 3080, 3402], "bonded_neighbours_Å": {"O124": "H151 0.98, Al110 1.85, Al103 1.96", "O128": "Al109 1.88, Al100 2.29, Ta155 1.91", "H144": "O158 1.04", "H151": "O124 0.98", "Ta155": "O128 1.91, O182 1.94, O174 1.94, O190 1.97, O166 2.00, O158 2.20", "O158": "H144 1.04, C157 1.44, Ta155 2.20"}, "bader_charges_e": {"O124": -1.49, "O128": -1.36, "H144": 0.68, "H151": 0.68, "Ta155": 2.95, "O158": -1.26}, "gap_eV": {"r²SCAN+rVV10": 4.57, "HSE06-D3(BJ)": 5.45}, "dipole_e_Å": 1.04}, {"state": "the surface after the step", "is": "a minimum", "lengths_Å": {"Ta155–O128": 1.88, "H151–O124": 0.97, "O128–H151": 2.37}, "stiff_vibrations_per_cm": [3630], "bonded_neighbours_Å": {"O124": "H151 0.97, Al110 1.81, Al103 1.91", "O128": "Al109 1.88, Al100 2.41, Ta155 1.88", "H151": "O124 0.97", "Ta155": "O128 1.88, O190 1.91, O182 1.91, O174 1.95, O166 1.95"}, "bader_charges_e": {"O124": -1.51, "O128": -1.33, "H151": 0.66, "Ta155": 2.89}, "gap_eV": {"r²SCAN+rVV10": 4.18, "HSE06-D3(BJ)": 5.16}, "band_edges_from_the_vacuum_eV": {"r²SCAN+rVV10": {"highest_filled": -5.02, "lowest_empty": -0.84}, "HSE06-D3(BJ)": {"highest_filled": -5.75, "lowest_empty": -0.59}}, "dipole_e_Å": 1.26, "other_bonds_since_the_reactants": "Al100–O128 parted"}, {"state": "the leaving gas", "is": "a molecule of C₂H₆O", "lengths_Å": {"H144–O158": 0.96}, "stiff_vibrations_per_cm": [1429, 1512, 2968, 2998, 3791], "bonded_neighbours_Å": {"H144": "O158 0.96", "O158": "H144 0.96, C157 1.43"}, "bader_charges_e": {"H144": 0.6, "O158": -1.16}, "homo_lumo_gap_eV": {"r²SCAN+rVV10": 6.29, "HSE06-D3(BJ)": 6.94}}]}, "structures": {"about": "Positions in Å of the reacting groups and the atoms that hold them, with the vacuum along +z. The slab is periodic in its plane, so two bonded atoms may be printed a cell apart. The minima and saddles are r²SCAN+rVV10's.", "the path's start": "Al100 1.71 5.21 11.30; Al103 5.40 8.29 11.40; Al109 3.60 3.11 11.73; Al110 2.69 7.78 11.73; O124 4.24 7.32 12.52; O128 3.36 4.60 12.94; H144 4.31 7.29 13.49; H151 4.07 5.25 12.68; Ta155 3.41 4.66 15.11; C156 3.62 8.92 15.83; C157 2.86 7.62 15.70; O158 3.66 6.63 15.09; H159 3.02 9.66 16.37; H160 4.55 8.76 16.39; H161 3.86 9.33 14.85; H162 2.53 7.26 16.68; H163 1.95 7.80 15.09; C164 -0.81 4.44 15.66; C165 0.45 5.22 15.98; O166 1.45 5.00 15.00; H167 -0.57 3.38 15.53; H168 -1.27 4.83 14.75; H169 -1.53 4.53 16.48; H170 0.85 4.93 16.96; H171 0.22 6.29 16.02; C172 4.82 3.96 18.73; C173 3.39 4.31 18.35; O174 3.28 4.63 16.99; H175 5.19 3.13 18.12; H176 5.47 4.82 18.57; H177 4.87 3.68 19.78; H178 3.03 5.16 18.94; H179 2.72 3.46 18.57; C180 5.17 1.24 15.74; C181 3.72 1.63 15.90; O182 3.37 2.70 15.04; H183 5.36 0.85 14.74; H184 5.82 2.10 15.91; H185 5.43 0.46 16.47; H186 3.07 0.77 15.66; H187 3.50 1.92 16.93; C188 7.62 4.86 15.94; C189 6.31 5.56 15.66; O190 5.37 4.64 15.12; H191 8.37 5.58 16.30; H192 7.49 4.09 16.72; H193 7.99 4.37 15.04; H194 6.45 6.39 14.94; H195 5.89 6.01 16.57", "the saddle": "Al100 1.71 5.21 11.33; Al103 5.42 8.26 11.34; Al109 3.60 3.20 11.76; Al110 2.65 7.78 11.69; O124 4.17 7.10 12.55; O128 3.34 4.76 12.90; H144 4.19 7.26 13.53; H151 3.90 5.90 12.62; Ta155 3.36 4.76 14.97; C156 3.69 9.01 15.87; C157 2.92 7.71 15.73; O158 3.69 6.75 15.04; H159 3.12 9.73 16.47; H160 4.65 8.83 16.36; H161 3.87 9.46 14.89; H162 2.66 7.31 16.72; H163 1.99 7.90 15.18; C164 -0.75 4.54 15.76; C165 0.43 5.48 15.89; O166 1.42 5.21 14.91; H167 -0.41 3.50 15.76; H168 -1.29 4.74 14.83; H169 -1.44 4.68 16.60; H170 0.89 5.40 16.89; H171 0.09 6.52 15.77; C172 4.45 4.01 18.84; C173 3.15 4.55 18.26; O174 3.25 4.75 16.88; H175 4.72 3.07 18.36; H176 5.26 4.72 18.67; H177 4.34 3.85 19.91; H178 2.90 5.51 18.74; H179 2.32 3.86 18.47; C180 4.89 1.32 15.89; C181 3.44 1.77 15.92; O182 3.20 2.81 14.99; H183 5.14 0.91 14.90; H184 5.55 2.16 16.09; H185 5.06 0.54 16.64; H186 2.78 0.93 15.67; H187 3.16 2.12 16.92; C188 7.56 4.70 15.93; C189 6.28 5.48 15.68; O190 5.33 4.66 15.02; H191 8.32 5.35 16.37; H192 7.37 3.87 16.63; H193 7.93 4.27 15.00; H194 6.49 6.36 15.05; H195 5.85 5.85 16.62", "the path's end": "Al100 1.72 5.19 11.35; Al103 5.42 8.31 11.36; Al109 3.57 3.14 11.77; Al110 2.69 7.76 11.70; O124 4.26 7.30 12.57; O128 3.20 4.52 12.98; H144 4.00 7.12 13.99; H151 4.55 6.36 12.44; Ta155 3.30 4.59 14.89; C156 3.78 8.99 15.85; C157 2.97 7.73 15.65; O158 3.73 6.75 14.92; H159 3.22 9.69 16.49; H160 4.73 8.77 16.33; H161 3.96 9.48 14.89; H162 2.71 7.26 16.61; H163 2.04 7.95 15.10; C164 -0.74 4.60 15.81; C165 0.45 5.53 15.92; O166 1.40 5.23 14.91; H167 -0.42 3.55 15.83; H168 -1.29 4.79 14.88; H169 -1.43 4.76 16.65; H170 0.93 5.44 16.90; H171 0.12 6.57 15.79; C172 4.35 4.13 18.89; C173 3.10 4.66 18.21; O174 3.27 4.75 16.83; H175 4.62 3.15 18.49; H176 5.19 4.80 18.73; H177 4.18 4.03 19.97; H178 2.86 5.66 18.61; H179 2.24 4.01 18.44; C180 4.66 1.19 16.02; C181 3.25 1.73 16.07; O182 3.04 2.68 15.05; H183 4.84 0.70 15.05; H184 5.38 2.00 16.14; H185 4.82 0.45 16.81; H186 2.52 0.91 15.92; H187 3.04 2.18 17.04; C188 7.45 4.47 15.97; C189 6.20 5.29 15.72; O190 5.26 4.55 14.96; H191 8.21 5.07 16.48; H192 7.22 3.60 16.61; H193 7.86 4.10 15.03; H194 6.46 6.21 15.16; H195 5.73 5.61 16.66"}, "notes_on_the_results": {"doubts": ["In the saddle the molecule comes within 2.9 Å of its periodic image, so the values are those of a crowded layer.", "This path's product lies 0.9 eV above the lowest that was found in r²SCAN+rVV10, so the rise to it is this path's alone, and the step's may be far lower."]}, "run_times": ["search for the step's paths with the learned potential PET-MAD and D3(BJ) (195 atoms): 10,218 s on 16 vCPUs (AMD EPYC).", "first guesses at the step's saddles with the learned potential PET-MAD and D3(BJ) (195 atoms): 1,239 s on 16 vCPUs (AMD EPYC).", "searches for saddles and their ends with a learned potential, and not DFT, 3 runs (195 atoms): 48 to 347 s each on one shared H100.", "turning groups about their bonds, with no energies: 3 s on 4 vCPUs (AMD EPYC).", "relaxations with a learned potential, and not DFT, 2 runs (186 to 195 atoms): 69 to 83 s each on one shared H100.", "checks of the proposed structures with the learned potential PET-MAD and D3(BJ), 2 runs (195 atoms): 116 to 618 s each on 8 vCPUs (AMD EPYC).", "r²SCAN+rVV10 relaxation in VASP, with the learned potential PET-MAD choosing the steps, 10 runs (154 to 195 atoms): 543 to 1,018 s each on 32 vCPUs (AMD EPYC, Intel Xeon).", "r²SCAN+rVV10 single point in VASP, after a rough start in RPBE, 13 runs (154 to 195 atoms): 341 to 696 s each on 32 vCPUs (AMD EPYC, Intel Xeon).", "r²SCAN+rVV10 relaxation of a molecule in VASP, with the learned potential PET-MAD choosing the steps, 4 runs (9 to 41 atoms): 139 to 5,585 s each on 8 vCPUs (AMD EPYC, Intel Xeon).", "r²SCAN+rVV10 single point of a molecule in VASP, after a rough start in RPBE, 3 runs (9 to 41 atoms): 102 to 746 s each on 8 vCPUs (Intel Xeon).", "r²SCAN+rVV10 search for saddles and their ends in VASP, with the learned potential PET-MAD choosing the steps (195 atoms): 7,189 s on 32 vCPUs (Intel Xeon).", "search for the lowest product with the learned potential PET-MAD and D3(BJ) (195 atoms): 1,501 s on 16 vCPUs (AMD EPYC).", "rev-vdW-DF2 single point in VASP, after a rough start in RPBE, 6 runs (154 to 195 atoms): 317 to 750 s each on 16 vCPUs (AMD EPYC, Intel Xeon).", "RPBE single point in VASP, after a rough start in RPBE, 6 runs (154 to 195 atoms): 256 to 510 s each on 16 vCPUs (AMD EPYC).", "HSE06-D3(BJ) single point in VASP, after a rough start in RPBE, 6 runs (154 to 195 atoms): 426 to 3,018 s each on 32 vCPUs (AMD EPYC, Intel Xeon).", "rev-vdW-DF2 single point of a molecule in VASP, after a rough start in RPBE, 2 runs (9 to 41 atoms): 61 to 389 s each on 8 vCPUs (AMD EPYC).", "RPBE single point of a molecule in VASP, after a rough start in RPBE, 2 runs (9 to 41 atoms): 39 to 273 s each on 8 vCPUs (Intel Xeon).", "HSE06-D3(BJ) single point of a molecule in VASP, after a rough start in RPBE, 2 runs (9 to 41 atoms): 48 to 534 s each on 8 vCPUs (AMD EPYC, Intel Xeon).", "r²SCAN+rVV10 force constants by finite differences in VASP, 5 runs (154 to 195 atoms): 5,951 to 15,466 s each on 32 vCPUs (AMD EPYC, Intel Xeon).", "r²SCAN+rVV10 force constants by finite differences in VASP, 2 runs (9 to 41 atoms): 1,151 to 14,248 s each on 8 vCPUs (AMD EPYC, Intel Xeon)."]}